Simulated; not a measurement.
{"formula": "Hf2MnRu", "space_group": "P4/mmm", "property": "altermagnetism and spin splitting", "method": {"name": "r²SCAN", "program": "our DFT code", "known_error": "Its classing of a given order agreed with a second analysis for all 137 antiferromagnets in our tests, so it is as sure as the calculated order and structure."}, "notes": ["The values leave out spin–orbit coupling.", "The remaining notes are on the crystal's structure and ground state.", "r²SCAN can give a metal moments that are too large, or that the real one lacks, and can choose the wrong order."], "caution": "The crystal's structure or ground state is in some doubt; see the notes after the results.", "values": {"is_altermagnet": false, "largest_spin_moment_within_a_sphere_μB": 2.81}, "structure": {"cell": {"a": 4.601, "c": 3.189}, "sites": [["Hf", "2e", 0, 0.5, 0.5], ["Mn", "1a", 0, 0, 0], ["Ru", "1c", 0.5, 0.5, 0]], "relaxed_in": "r²SCAN", "starting_structure": "a calculated one from the Alexandria database"}, "ground_state": {"method": "r²SCAN", "program": "our DFT code", "energy_above_hull_meV_per_atom": 85, "magnetic_order": "antiferromagnetic"}, "repeats": [{"of": "an analysis of altermagnetism", "report": ["VASP calculated it again in r²SCAN, from its magnetic order and with no atom moved. The largest moment in an atom's sphere is 2.83 μB, where it was 2.81.", "Spin symmetry: it isn't an altermagnet, since a translation takes one spin's atoms to the other's, which makes the two spins' bands the same at every k-point. None of the orders that the ground state searched is one.", "VASP made no search of its own for magnetic orders."], "run_times": {"this_calculation": ["VASP, r²SCAN single point (8 atoms, 32 k-points, spin-polarised, light settings): 17 min on 4 vCPUs (Intel Xeon).", "VASP, r²SCAN single point (8 atoms, 350 k-points, spin-polarised): 33 min on 16 vCPUs (AMD EPYC).", "Together these used 9.9 vCPU-hours."]}}], "notes_on_the_results": {"notes": ["In the calculated order, spins are parallel out to 3.19 Å, and opposed in all of the Mn–Mn pairs at 4.60 Å and in all at 5.60 Å. The real crystal's pattern can be another.", "It isn't an altermagnet, since a translation takes one spin's atoms to the other's, which makes the two spins' bands the same at every k-point. None of the orders that were searched is one.", "The remaining notes are on the crystal's structure and ground state.", "Against the structure on which the magnetic orders were first compared, the lowest one's relaxation strains the crystal by up to 1.5%."]}}